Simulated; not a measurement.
{"formula": "TaNi3", "space_group": "I4/mmm", "property": "surface energy and work function", "of": {"face": "(0 0 1)", "terminations": ["2 Ni, with TaNi at 1.85 Å beneath it as cut", "TaNi, with 2 Ni at 1.85 Å beneath it as cut"]}, "method": {"name": "r²SCAN on a slab", "program": "dft", "known_error": "In our r²SCAN tests, work functions were 0.2 eV too low on average and up to 0.7 (37 faces of 16 crystals), and five elements' mean surface energies within 21% of measurement; compounds' are untested."}, "notes": ["The slab has no spin, so any moment that Ni would take up at the face is left out.", "The surface stress is rough: in our test on one face of a metal, it went from 0.8 to 1.9 N/m with the mesh and the thickness.", "The cut breaks 30.9 Ni–Ni (2.58 Å) and 30.9 Ta–Ni (2.58 Å) bonds per nm², for the two new faces together.", "The slab's two sides differ, so its energy and stress are their means, and any pair of numbers is in the order of the terminations.", "The slab is bare and stoichiometric. A learned potential (PET-OMat) chose its cut and starting positions, from which r²SCAN relaxed it, with its middle held. A reconstruction may have been missed, and no other thickness was tried.", "The values leave out spin–orbit coupling."], "values": {"mean_surface_energy_J_per_m2": 2.79, "work_function_eV": [4.35, 4.5], "mean_tensile_surface_stress_averaged_over_directions_N_per_m": 2.9, "outer_atoms_move_out_from_slab_middle_A": [{"Ni": -0.11}, {"Ta": 0.03, "Ni": -0.14}]}, "structure": {"cell": {"a": 3.599, "c": 7.416}, "sites": [["Ta", "2a", 0, 0, 0], ["Ni", "2b", 0, 0, 0.5], ["Ni", "4d", 0, 0.5, 0.25]], "relaxed_in": "r²SCAN", "starting_structure": "a measured one from the Crystallography Open Database", "slab": {"atoms": 16, "thickness_A": 14.8, "surface_cell": {"a": 3.6, "b": 3.6, "gamma": 90.0}}}, "ground_state": {"method": "r²SCAN", "program": "dft", "energy_above_hull_meV_per_atom": 0, "magnetic_order": "none"}, "run_times": {"this_property": ["The learned potential PET-OMat, first guess at the structure, which DFT may not use (4 atoms): 11 s on 4 vCPUs (Intel Xeon).", "The learned potential PET-OMat, screening and relaxations of candidate slabs, 3 runs (at most 112 atoms): from 22 s (1 face) to 94 s (13 faces) on 16 vCPUs (AMD EPYC), summing to 2.4 min.", "r²SCAN relaxation in a fixed cell, 4 runs (cell with vacuum, 4 steps): from 76 s (16 atoms, 121 k-points) to 7.2 min (40 atoms, 55 k-points) on 16 vCPUs, summing to 16 min.", "r²SCAN single point, 3 runs (cell with vacuum): from 1.8 min (28 atoms, 143 k-points) to 2.3 min (40 atoms, 112 k-points) on 16 vCPUs (AMD EPYC), summing to 6.0 min.", "r²SCAN single point, 5 runs: from 84 s (4 atoms, 4,608 k-points) to 2.8 min (16 atoms, 256 k-points, cell with vacuum) on 4 vCPUs (Intel Xeon), summing to 11 min.", "Together these used 7.2 vCPU-hours.", "These runs were for 4 cuts of its faces together."]}}